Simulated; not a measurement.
{"material": "amorphous SiO₂/largely crystalline HfO₂ with an oxide layer of 50% B and 50% In", "family": "dipole layers between amorphous silica and largely crystalline hafnia", "design": {"dopant": "B", "codopant": "In", "share": 50}, "added_cations_1e14_per_cm2": {"B": 3.63, "In": 3.63}, "method": "Learned potentials made this structure. NEP89 quenched the two films, and PET-MAD relaxed them, and then, with every mass set to 25 u, melted the middle of the stack at 5000 K, held it at 3200 K for 4.5 ps, cooled it to 1400 K in 9 ps and then to 100 K, and relaxed it. r²SCAN at 500 eV (PAW, Γ point, dipole correction) then relaxed it for up to 12 steps, towards 0.12 eV/Å. Atoms tagged 0 stayed where the potentials put them, and those tagged 2 moved as one body. The undoped stacks' and crystalline oxides' values were calculated beforehand in the DFT code, with the same PAW files. A threshold shift is the vacuum step of a blank, which is the same stack with a layer of HfO₂, less this stack's.", "check_against_measurements": "This method missed its check: for six elements, differences between mean shifts were 0.32 V off, where 0.25 was allowed and predicting no change gives 0.44. That supports a large change's direction, and not its size. The other quantities are unchecked. No measured shift was compared for B. No measured shift was compared for In.", "limits": "There is no silicon channel, gate metal or fixed charge, and the layer was put at the interface by hand. The potentials have no explicit long-range electrostatics. PET-MAD's energies favour large dipoles more than r²SCAN's do, so it probably exaggerates differences between layers. The slab's free faces can set its gap. The melt's height is fixed by an assumed volume for each oxide, which the added thickness mostly repeats.", "note": "This is one small glass. Its step scatters from glass to glass by 0.6 to 1.2 V, depending on the layer, so only the mean of many is a prediction. A state's shares are as the DFT code divides it among the atoms, and another division would give other shares.", "zero_of_the_shifts": "The blank only adds HfO₂ to HfO₂, which should shift nothing, yet its vacuum step lies 0.26 ± 0.05 V from that of the stack with no layer, for an unknown cause. So the zero of these shifts is unsure by about that much, and those from the blank were mostly more negative than the measured ones. This layer's mean shift is negative from the blank and positive from the stack with no layer, so the calculation doesn't show which way it moves a threshold.", "threshold_shift_of_all_cells_V": {"mean": -0.071, "standard_error": 0.074, "cells": 126, "mean_from_the_stack_with_no_layer": 0.189}, "r2SCAN": {"vacuum_step_hafnia_less_silica_eV": -1.895, "slab_gap_eV": 3.524, "highest_filled_state_shares": {"Si": 0.0, "O": 0.94, "Hf": 0.01, "B": 0.03, "In": 0.03}, "lowest_empty_state_shares": {"Si": 0.0, "O": 0.48, "Hf": 0.09, "B": 0.03, "In": 0.4}, "threshold_shift_V": 0.352, "largest_force_left_eV_per_angstrom": 1.474, "dopants": {"B": {"effective_coordination_number": 2.93, "oxygen_bond_angstrom": 1.381, "share_of_its_oxygens_on_Si": 0.0, "share_of_its_oxygens_on_Hf": 0.55}, "In": {"effective_coordination_number": 4.22, "oxygen_bond_angstrom": 2.089, "share_of_its_oxygens_on_Si": 0.06, "share_of_its_oxygens_on_Hf": 0.69}}, "Si_O_Si_bridges": 47, "oxygens_on_one_Si": 2, "O_O_bonds": 0}, "structure_from_the_learned_potentials": {"cell_angstrom": [10.5, 10.5, 29.0], "elements": "Si O Si Si Si O O O O Si O O Si O O O O O Si O O Si O O Si Si O Si O Si O O O O Si O O Si O Si O O O Si Si O Si Si Si O Si O O O Si O O O O O O O O Si O O O O O Si O O Hf O Hf O O O O O O Hf O O O Hf Hf O Hf O O Hf Hf Hf O O Hf O Hf O O Hf Hf Hf O Hf O O O Hf O O Hf Hf Hf O O O O O O Hf O O Hf O O O O O O O O O O Hf O O Hf Hf O O O O O B B O O O In O O O O In In O O B In O O B", "tags": "00001001110001000001110011011001110110111000011011000011100110111100100022121212221221212222211121112112212222112212212112211122222111111211111111111111111111111111", "positions_angstrom": [[8.664, 9.329, 6.331], [10.185, 8.838, 6.27], [7.684, 6.596, 6.184], [7.259, 2.282, 8.61], [7.8, 8.917, 11.704], [2.057, 10.131, 6.252], [5.978, 1.662, 7.816], [2.621, 5.704, 11.458], [4.307, 7.668, 12.021], [2.839, 2.378, 9.182], [9.453, 3.037, 5.337], [3.985, 9.291, 7.727], [4.941, 5.082, 6.357], [10.118, 10.429, 9.515], [10.035, 4.465, 7.586], [1.264, 8.725, 8.316], [8.048, 9.364, 7.851], [1.68, 3.224, 8.383], [7.469, 8.053, 8.651], [3.764, 10.352, 12.378], [3.547, 7.352, 9.58], [2.448, 0.509, 11.624], [6.226, 5.941, 5.841], [8.746, 0.332, 5.721], [5.266, 4.424, 9.309], [3.898, 6.513, 10.934], [8.416, 2.32, 7.495], [9.146, 0.791, 10.497], [4.149, 3.274, 9.393], [5.539, 1.998, 6.27], [4.389, 0.881, 6.0], [0.146, 6.087, 12.354], [0.083, 8.056, 10.638], [7.809, 1.351, 9.793], [3.386, 0.126, 7.042], [2.615, 1.818, 10.682], [0.523, 4.976, 10.019], [2.026, 5.938, 6.205], [0.711, 8.509, 13.22], [4.801, 9.218, 11.8], [6.738, 3.711, 9.229], [6.88, 1.986, 5.348], [7.811, 8.13, 5.583], [4.512, 8.522, 9.028], [0.859, 4.606, 8.5], [10.001, 2.011, 11.103], [0.328, 2.324, 12.477], [1.22, 8.806, 6.694], [1.12, 5.107, 11.52], [5.098, 5.456, 10.566], [9.922, 4.499, 5.957], [8.8, 5.603, 5.562], [1.813, 5.718, 7.806], [5.887, 7.891, 8.51], [10.302, 7.656, 12.198], [1.175, 3.682, 12.245], [8.621, 10.322, 11.687], [4.932, 5.23, 7.961], [3.539, 5.602, 5.739], [1.929, 9.826, 10.649], [1.362, 1.054, 12.719], [0.9, 5.006, 5.441], [4.86, 9.562, 10.215], [0.722, 9.251, 9.745], [7.75, 8.253, 10.219], [8.723, 7.898, 12.561], [4.967, 3.49, 6.046], [1.839, 7.519, 5.952], [6.157, 6.858, 18.087], [8.409, 1.913, 5.924], [7.998, 6.759, 7.799], [3.024, 1.074, 8.285], [6.304, 5.196, 22.137], [7.416, 3.446, 21.846], [9.828, 10.333, 19.507], [10.137, 10.443, 21.649], [0.821, 1.689, 19.998], [7.746, 1.697, 23.66], [7.496, 1.833, 16.164], [4.938, 1.693, 23.612], [10.136, 3.439, 21.645], [3.64, 10.443, 23.235], [6.861, 4.845, 16.089], [2.168, 10.442, 21.843], [7.418, 10.448, 21.847], [4.731, 6.964, 19.536], [1.052, 1.693, 22.126], [8.567, 3.416, 18.016], [1.054, 8.693, 22.128], [2.496, 8.694, 23.658], [2.495, 1.696, 23.652], [8.892, 3.443, 23.233], [1.054, 5.192, 22.127], [9.934, 3.459, 19.541], [9.751, 7.968, 15.892], [9.772, 2.592, 13.643], [6.305, 8.697, 22.135], [0.898, 6.952, 18.101], [4.679, 3.438, 19.532], [6.041, 5.117, 19.959], [4.888, 10.446, 21.652], [9.928, 6.902, 19.504], [7.311, 5.088, 18.216], [8.891, 10.445, 23.235], [7.748, 5.194, 23.663], [7.428, 1.717, 18.358], [10.19, 1.694, 23.605], [4.938, 5.195, 23.611], [2.166, 6.943, 21.845], [6.302, 1.696, 22.136], [4.011, 3.641, 15.239], [3.535, 5.148, 19.583], [3.64, 6.942, 23.237], [3.638, 3.443, 23.236], [4.596, 10.477, 19.576], [10.135, 6.942, 21.645], [4.938, 8.693, 23.608], [8.76, 8.529, 19.534], [2.495, 5.193, 23.657], [6.004, 3.36, 18.006], [8.397, 10.452, 17.955], [8.894, 6.944, 23.236], [7.748, 8.7, 23.662], [4.972, 0.842, 15.697], [2.081, 8.734, 18.34], [3.475, 1.797, 19.767], [4.887, 6.944, 21.652], [10.19, 5.191, 23.602], [4.887, 3.443, 21.653], [2.167, 3.445, 21.84], [10.19, 8.688, 23.604], [2.352, 8.59, 16.086], [0.226, 0.352, 15.392], [3.342, 3.279, 17.582], [5.791, 0.393, 17.91], [2.004, 1.65, 18.377], [0.764, 8.696, 19.99], [7.416, 6.947, 21.852], [0.676, 9.023, 15.11], [2.013, 5.249, 18.244], [8.737, 6.574, 17.524], [8.839, 1.655, 19.809], [6.054, 1.696, 20.012], [0.772, 5.168, 19.992], [5.405, 6.399, 14.986], [8.762, 7.116, 16.248], [6.616, 6.066, 15.491], [3.483, 8.685, 19.813], [5.957, 8.804, 19.921], [0.751, 10.439, 18.075], [9.234, 1.624, 15.277], [3.439, 7.053, 17.919], [0.861, 3.425, 18.076], [3.215, 10.475, 18.044], [2.455, 5.079, 16.286], [7.14, 8.756, 18.123], [4.17, 7.559, 16.01], [5.556, 9.095, 16.514], [7.675, 6.978, 15.426], [5.368, 10.472, 16.598], [5.719, 2.838, 15.863], [8.748, 5.248, 19.703], [6.338, 9.238, 12.342], [3.268, 3.991, 16.285]]}, "structure_after_r2SCAN": {"cell_angstrom": [10.5, 10.5, 29.0], "elements": "Si O Si Si Si O O O O Si O O Si O O O O O Si O O Si O O Si Si O Si O Si O O O O Si O O Si O Si O O O Si Si O Si Si Si O Si O O O Si O O O O O O O O Si O O O O O Si O O Hf O Hf O O O O O O Hf O O O Hf Hf O Hf O O Hf Hf Hf O O Hf O Hf O O Hf Hf Hf O Hf O O O Hf O O Hf Hf Hf O O O O O O Hf O O Hf O O O O O O O O O O Hf O O Hf Hf O O O O O B B O O O In O O O O In In O O B In O O B", "tags": "00001001110001000001110011011001110110111000011011000011100110111100100022121212221221212222211121112112212222112212212112211122222111111211111111111111111111111111", "positions_angstrom": [[8.664, 9.329, 6.331], [10.185, 8.838, 6.27], [7.684, 6.596, 6.184], [7.259, 2.282, 8.61], [7.824, 8.888, 11.695], [2.057, 10.131, 6.252], [5.978, 1.662, 7.816], [2.584, 5.709, 11.5], [4.318, 7.624, 12.057], [2.833, 2.372, 9.181], [9.453, 3.037, 5.337], [3.985, 9.291, 7.727], [4.941, 5.082, 6.357], [10.149, 10.435, 9.568], [10.035, 4.465, 7.586], [1.264, 8.725, 8.316], [8.048, 9.364, 7.851], [1.68, 3.224, 8.383], [7.469, 8.053, 8.651], [3.82, 10.338, 12.374], [3.538, 7.362, 9.605], [2.495, 0.466, 11.621], [6.226, 5.941, 5.841], [8.746, 0.332, 5.721], [5.253, 4.414, 9.306], [3.873, 6.498, 10.943], [8.416, 2.32, 7.495], [9.168, 0.797, 10.543], [4.137, 3.269, 9.396], [5.539, 1.998, 6.27], [4.389, 0.881, 6.0], [0.027, 5.954, 12.284], [0.091, 7.997, 10.603], [7.868, 1.395, 9.803], [3.386, 0.126, 7.042], [2.617, 1.775, 10.672], [0.538, 4.899, 10.028], [2.026, 5.938, 6.205], [0.787, 8.27, 13.144], [4.823, 9.173, 11.821], [6.735, 3.714, 9.219], [6.88, 1.986, 5.348], [7.811, 8.13, 5.583], [4.512, 8.522, 9.028], [0.859, 4.606, 8.5], [10.008, 1.982, 11.244], [0.418, 2.24, 12.581], [1.22, 8.806, 6.694], [1.104, 5.032, 11.53], [5.062, 5.434, 10.572], [9.922, 4.499, 5.957], [8.8, 5.603, 5.562], [1.813, 5.718, 7.806], [5.887, 7.891, 8.51], [10.278, 7.533, 12.127], [1.191, 3.638, 12.304], [8.624, 10.299, 11.699], [4.932, 5.23, 7.961], [3.539, 5.602, 5.739], [1.96, 9.77, 10.667], [1.461, 0.987, 12.75], [0.9, 5.006, 5.441], [4.881, 9.518, 10.237], [0.738, 9.228, 9.762], [7.774, 8.202, 10.223], [8.743, 7.88, 12.558], [4.967, 3.49, 6.046], [1.839, 7.519, 5.952], [6.252, 5.045, 17.451], [8.409, 1.913, 5.924], [7.998, 6.759, 7.799], [3.024, 1.074, 8.285], [6.445, 3.407, 21.489], [7.557, 1.657, 21.199], [9.969, 8.579, 18.886], [10.278, 8.654, 21.001], [0.973, -0.178, 19.3], [7.888, -0.092, 23.013], [7.599, 0.15, 15.559], [5.079, -0.096, 22.965], [10.277, 1.65, 20.997], [3.781, 8.654, 22.588], [7.045, 3.215, 15.426], [2.309, 8.653, 21.196], [7.558, 8.659, 21.199], [4.839, 5.135, 18.888], [1.193, -0.096, 21.478], [8.836, 1.659, 17.197], [1.195, 6.904, 21.48], [2.637, 6.905, 23.01], [2.636, -0.093, 23.004], [9.033, 1.654, 22.586], [1.195, 3.403, 21.479], [10.095, 1.711, 18.873], [9.683, 6.764, 15.397], [10.013, 2.305, 13.934], [6.446, 6.908, 21.487], [0.983, 5.163, 17.436], [4.839, 1.637, 18.878], [6.21, 3.314, 19.315], [5.029, 8.657, 21.005], [10.063, 5.169, 18.883], [7.414, 3.347, 17.498], [9.032, 8.656, 22.588], [7.89, 3.405, 23.015], [7.556, -0.048, 17.679], [10.331, -0.095, 22.957], [5.079, 3.406, 22.963], [2.307, 5.154, 21.197], [6.443, -0.093, 21.488], [4.173, 1.904, 14.544], [3.666, 3.32, 18.873], [3.782, 5.153, 22.589], [3.779, 1.654, 22.588], [4.777, 8.697, 18.936], [10.276, 5.153, 20.997], [5.079, 6.904, 22.96], [8.937, 6.795, 19.043], [2.636, 3.404, 23.009], [6.172, 1.651, 17.362], [8.477, 8.653, 17.41], [9.035, 5.154, 22.588], [7.889, 6.91, 23.014], [5.058, -1.038, 15.007], [2.241, 6.91, 17.752], [3.605, 0.02, 19.115], [5.028, 5.155, 21.004], [10.331, 3.402, 22.954], [5.028, 1.654, 21.005], [2.308, 1.656, 21.192], [10.331, 6.9, 22.956], [2.429, 7.046, 15.613], [0.45, -0.506, 15.424], [3.519, 1.335, 16.849], [5.857, -1.211, 17.246], [2.152, -0.14, 17.685], [0.934, 6.907, 19.376], [7.557, 5.158, 21.204], [0.655, 8.065, 15.124], [2.119, 3.502, 17.552], [8.74, 5.153, 16.899], [8.994, -0.046, 19.112], [6.206, -0.068, 19.368], [0.931, 3.407, 19.347], [5.508, 4.763, 14.418], [8.807, 5.712, 15.599], [6.766, 4.445, 14.844], [3.664, 6.848, 19.187], [6.122, 7.015, 19.263], [0.855, 8.526, 17.372], [9.617, 0.93, 15.268], [3.548, 5.247, 17.229], [1.014, 1.647, 17.447], [3.346, 8.666, 17.491], [2.43, 3.084, 15.624], [7.362, 6.871, 17.556], [4.257, 6.005, 15.338], [5.739, 7.339, 16.032], [7.824, 5.367, 14.708], [5.522, 8.719, 15.987], [5.788, 0.961, 15.169], [8.901, 3.476, 18.938], [6.366, 9.205, 12.346], [3.365, 2.095, 15.603]]}, "run_times": ["melt and quench of 2 cells with the learned potential PET-MAD, 64 runs (164 atoms): 2,041 to 6,182 s each on 4 vCPUs (AMD EPYC, Intel Xeon).", "r²SCAN relaxation, 128 runs (164 atoms): 115 to 1,090 s each on 16 vCPUs (AMD EPYC, Intel Xeon).", "HSE06 single point, 4 runs (164 atoms): 442 to 849 s each on 16 vCPUs (AMD EPYC, Intel Xeon)."]}